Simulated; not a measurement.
{"material": "amorphous Sn₆₈Al₁₈In₁₄ oxide", "family": "amorphous oxide semiconductors", "design": {"base": "Sn", "second": "Al", "second_percent": 18, "third": "In", "third_percent": 14, "fourth": null, "fourth_percent": 0}, "nominal_atomic_percent": {"Al": 6.34, "In": 4.93, "O": 64.79, "Sn": 23.94}, "method": "One cell of this glass, which learned potentials quenched from the melt and DFT then relaxed. One cell's values scatter about the glass's. Springs kept the hot anions from pairing. So fast a quench leaves more disorder than a real glass has, and the composition may really crystallise or unmix. VASP then calculated the cells in r²SCAN+rVV10 at one k-point, without spin. A cell counts as relaxed if no force is over 0.15 eV/Å. A learned potential proposes how the ions follow a strain or a field, and directions in which it slides are pinned. That can leave one cell's modulus a fifth too high. The moduli are Voigt's averages, an upper bound. Neighbours are counted within 1.32 times the cation's usual distance to its three nearest anions, and their means are over the cations. The mean bond length averages each kind of bond's median. The formation energy is from the elements' crystals and molecules, whose runs had their own cutoff and k-meshes, with no correction. The electrons' responses are plain r²SCAN's. ε∞ is from our DFT code, by perturbation theory on a 3×3×3 mesh, with the cells as VASP had relaxed them. The ions' part of κ is VASP's, with Born charges from a finite field at one k-point. The spectrum is VASP's, of independent electrons on a 3×3×3 mesh, with the empty bands raised by HSE06's shift. Tauc's line is fitted where α is 30,000 to 200,000 per cm, and no gap is given where it ends well below the cells' lowest transitions. The index is at 633 nm, from our DFT code's ε∞, with that spectrum's dispersion.", "check_against_measurements": {"summary": "Against measurements on dense films and bulk glasses of oxides and oxynitrides, this method's mean error, and its root-mean-square error in a change, were: density 1% low and 5% (45 cases); Young's modulus 18% low and 21% (29 cases); index 1% high and 3% (34 cases); dielectric constant κ 3% low and 37% (76 cases); Tauc gap 13% low and 23% (31 cases, and 1 with no value). Over amorphous materials of all sorts, they were 1% high and 2% for 50 bond lengths, and 1% high and 13% for 53 coordination numbers. No formation energy or thermal conductivity was compared. Those cases had ε∞ from VASP's finite field at one k-point, so the index and κ with our DFT code's ε∞ haven't been compared with measurements.", "properties": {"density": {"bar": "met", "least_change_taken_as_resolved": "12%"}, "Young's modulus": {"bar": "missed, with an error in a change of 21% (23% among films), against a bar of 11% and 64% for predicting no change", "least_change_taken_as_resolved": "26%"}, "refractive index": {"bar": "missed, with an error in a change of 4.1% among films, against a bar of 3.5% and 19% for predicting no change", "least_change_taken_as_resolved": "7%"}, "dielectric constant κ": {"bar": "missed, with an error in a change of 37% (45% among films), against a bar of 15% and 90% for predicting no change", "least_change_taken_as_resolved": "57%"}, "mean bond length": {"bar": "missed, with an error in a change of 2.7% among films, against a bar of 2% and 22% for predicting no change", "least_change_taken_as_resolved": "4%"}, "mean coordination number": {"bar": "missed, with an error in a change of 13% (15% among films), against a bar of 10% and 69% for predicting no change", "least_change_taken_as_resolved": "17%"}}}, "atoms_in_the_cell": {"Al": 7, "In": 5, "O": 66, "Sn": 24}, "density_g_per_cm3": 5.975, "youngs_modulus_gpa": 118.373, "mean_coordination": 5.5, "mean_bond_length_angstrom": 2.037, "formation_energy_ev_per_atom": -1.984, "static_dielectric_constant": 14.455, "refractive_index": 2.034, "bulk_modulus_gpa": 98.555, "shear_modulus_gpa": 45.535, "electronic_dielectric_constant": 3.966, "hse06_gap_between_levels_at_gamma_ev": 2.788, "failures": [], "structure_from_the_learned_potential": {"cubic_cell_side_angstrom": 10.924, "positions_angstrom": {"Al": [[6.251, 8.14, 9.484], [5.461, 6.995, 6.842], [1.127, 10.17, 9.38], [8.766, 6.493, 6.543], [3.616, 3.114, 5.505], [3.977, 4.649, 8.322], [7.085, 4.317, 1.445]], "In": [[5.515, 1.363, 1.647], [8.643, 2.419, 10.441], [9.447, 6.953, 1.518], [0.833, 2.219, 4.073], [4.523, 6.43, 0.291]], "O": [[1.236, 6.825, 5.806], [9.253, 4.657, 6.093], [9.569, 10.872, 3.692], [10.387, 8.913, 1.79], [7.674, 8.849, 8.732], [5.429, 8.162, 3.47], [7.834, 7.984, 2.659], [7.599, 10.595, 1.602], [5.497, 8.724, 0.092], [7.657, 2.461, 1.426], [1.293, 0.582, 2.811], [2.773, 9.221, 6.352], [9.323, 0.796, 7.644], [4.843, 10.289, 5.502], [1.062, 3.04, 2.167], [5.895, 0.455, 7.696], [4.61, 10.331, 2.01], [10.271, 9.644, 9.733], [1.274, 8.333, 8.776], [0.857, 5.587, 8.444], [2.281, 1.967, 5.602], [5.184, 8.365, 8.032], [3.147, 10.01, 9.243], [8.063, 0.451, 10.083], [1.119, 1.141, 9.405], [7.671, 10.175, 6.151], [5.496, 5.388, 7.57], [9.653, 2.854, 3.579], [7.096, 7.167, 6.157], [3.362, 5.843, 2.136], [2.95, 7.888, 0.331], [3.149, 4.425, 6.669], [0.032, 5.903, 2.651], [6.205, 6.469, 9.901], [4.346, 7.066, 5.542], [10.74, 1.532, 5.814], [8.428, 6.094, 8.317], [9.896, 7.809, 7.232], [8.365, 8.162, 0.093], [8.063, 3.15, 8.418], [5.136, 3.558, 9.266], [0.664, 4.304, 4.717], [0.295, 3.239, 7.599], [5.952, 5.818, 1.681], [7.702, 4.335, 10.711], [6.57, 0.968, 3.509], [3.481, 6.027, 9.369], [2.919, 2.062, 0.482], [1.619, 10.357, 0.327], [0.787, 10.415, 7.552], [1.62, 5.087, 0.155], [6.258, 5.132, 4.353], [8.102, 1.763, 5.495], [2.274, 8.761, 3.393], [5.013, 0.617, 10.616], [10.607, 6.805, 10.552], [5.456, 3.41, 1.842], [9.975, 0.881, 1.131], [3.417, 1.167, 7.788], [5.198, 2.516, 5.641], [8.408, 5.182, 2.38], [3.269, 3.841, 3.916], [10.612, 2.988, 10.751], [10.914, 9.449, 5.182], [2.664, 3.432, 8.92], [9.039, 6.63, 4.687]], "Sn": [[6.917, 4.814, 8.944], [1.657, 4.878, 2.176], [4.186, 10.148, 7.511], [7.694, 10.756, 8.228], [1.382, 1.399, 7.345], [1.051, 1.406, 0.822], [9.2, 10.055, 0.449], [6.239, 0.879, 5.526], [1.704, 6.856, 9.993], [0.539, 9.719, 3.226], [7.045, 6.916, 4.13], [6.326, 9.12, 1.945], [9.231, 2.775, 6.832], [0.872, 3.908, 9.558], [9.423, 7.758, 9.222], [1.23, 5.021, 6.501], [8.494, 1.364, 2.846], [0.903, 8.506, 6.765], [3.624, 9.852, 0.263], [9.491, 10.851, 5.694], [4.784, 4.8, 3.117], [9.701, 4.842, 3.962], [3.877, 1.959, 9.639], [3.789, 8.706, 4.63]]}}, "structure_relaxed_by_dft": {"cubic_cell_side_angstrom": 10.906, "positions_angstrom": {"Al": [[6.23, 8.127, 9.46], [5.446, 6.977, 6.811], [1.125, 10.144, 9.365], [8.755, 6.486, 6.527], [3.596, 3.115, 5.498], [3.967, 4.644, 8.311], [7.068, 4.324, 1.45]], "In": [[5.476, 1.387, 1.648], [8.618, 2.416, 10.431], [9.432, 6.937, 1.511], [0.825, 2.199, 4.057], [4.514, 6.424, 0.298]], "O": [[1.247, 6.804, 5.793], [9.268, 4.655, 6.094], [9.544, 10.847, 3.691], [10.371, 8.888, 1.773], [7.654, 8.831, 8.708], [5.432, 8.167, 3.466], [7.84, 7.995, 2.655], [7.597, 10.58, 1.596], [5.484, 8.713, 0.089], [7.625, 2.465, 1.426], [1.294, 0.567, 2.805], [2.772, 9.183, 6.337], [9.308, 0.788, 7.637], [4.829, 10.272, 5.481], [1.092, 3.028, 2.156], [5.873, 0.459, 7.69], [4.596, 10.324, 2.015], [10.25, 9.624, 9.704], [1.275, 8.316, 8.764], [0.842, 5.579, 8.435], [2.272, 1.961, 5.588], [5.171, 8.349, 8.001], [3.146, 9.999, 9.235], [8.043, 0.448, 10.066], [1.113, 1.139, 9.398], [7.655, 10.154, 6.132], [5.482, 5.375, 7.548], [9.634, 2.844, 3.56], [7.086, 7.163, 6.141], [3.361, 5.868, 2.15], [2.935, 7.88, 0.333], [3.129, 4.416, 6.669], [0.037, 5.892, 2.644], [6.187, 6.457, 9.882], [4.335, 7.029, 5.498], [10.715, 1.527, 5.801], [8.414, 6.082, 8.297], [9.879, 7.805, 7.215], [8.344, 8.145, 0.087], [8.049, 3.142, 8.401], [5.137, 3.552, 9.251], [0.665, 4.289, 4.703], [0.291, 3.223, 7.597], [5.958, 5.84, 1.693], [7.684, 4.338, 10.697], [6.551, 0.945, 3.5], [3.468, 6.023, 9.35], [2.953, 1.997, 0.496], [1.601, 10.329, 0.327], [0.792, 10.397, 7.534], [1.625, 5.072, 0.175], [6.281, 5.125, 4.362], [8.068, 1.781, 5.492], [2.277, 8.743, 3.362], [5.041, 0.613, 10.595], [10.583, 6.778, 10.531], [5.436, 3.434, 1.869], [9.959, 0.882, 1.132], [3.406, 1.166, 7.768], [5.179, 2.515, 5.62], [8.394, 5.178, 2.38], [3.258, 3.86, 3.915], [10.587, 2.986, 10.742], [0.003, 9.427, 5.168], [2.667, 3.423, 8.933], [9.038, 6.618, 4.681]], "Sn": [[6.904, 4.805, 8.926], [1.672, 4.872, 2.2], [4.17, 10.13, 7.491], [7.672, 10.738, 8.214], [1.375, 1.397, 7.333], [1.053, 1.4, 0.816], [9.186, 10.04, 0.437], [6.222, 0.879, 5.51], [1.693, 6.839, 9.986], [0.535, 9.69, 3.209], [7.054, 6.915, 4.114], [6.318, 9.114, 1.934], [9.215, 2.766, 6.821], [0.87, 3.901, 9.551], [9.401, 7.74, 9.205], [1.203, 5.004, 6.496], [8.473, 1.355, 2.832], [0.906, 8.481, 6.753], [3.606, 9.844, 0.277], [9.482, 10.816, 5.692], [4.781, 4.836, 3.144], [9.691, 4.829, 3.951], [3.895, 1.944, 9.617], [3.782, 8.688, 4.607]]}}, "run_times": ["melt and quench on the learned potential PET-MAD-S 1.6, 6 runs (97 to 102 atoms): 4,789 to 7,122 s each on 4 vCPUs (Intel Xeon).", "r²SCAN response to a field in our DFT code, 4 runs (97 to 102 atoms): 25 to 28 s each on one H100."]}